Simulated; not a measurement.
{"formula": "Gd4PdGa12", "space_group": "Im-3m", "property": "orbital make-up of the electronic states", "method": {"name": "r²SCAN, with Löwdin's projections of the states", "program": "our DFT code", "known_error": "In our tests on 61 crystals, our DFT code and VASP agreed within 0.05 eV on a centre and 1 point on a share nine times in ten, but another choice of orbitals often changes a share by 10 to 60% of itself, and typically moves a centre by 0.1 eV, or by 0.3 for an early metal's d and 0.7 for a metal's p."}, "notes": ["Our DFT code projects the states on free atoms' orbitals, made orthogonal by Löwdin's method, and our own script averages over energy, so counts and shares are approximate.", "A shell's centre is the mean energy of the middle 80% of its filled states, over all its element's atoms, and its marks are the means around their 10% and 90% points. Its count includes its share of the bonds, so a formally empty shell has one too.", "r²SCAN puts Gd's filled 4f states about 3 eV too high, and its empty ones too low.", "Energies are from the Fermi level, and states are counted down to −12 eV, or −17 for Gd 5d, Ga 4s and Ga 4p. A shell may have gaps between its marks, so its centre is a mean and needn't be a level. Weight in a distant band can pull a mark far out, and the centre too.", "Densities of states are of both spins, and are converged to about 5%, except beside narrow peaks and in dips. Those at the Fermi level are averaged over about 0.1 eV, so beside a steep edge they take in its tail.", "The rest of the states lies in shells that aren't named, such as most elements' outer s, or in no orbital, as between the atoms. Most metals' empty p shells aren't projected on, so their neighbours' counts and shares take in part of that weight.", "The d shell of Gd is wide enough to take in part of the neighbours' states, so its weight in the filled states and at the Fermi level can be too high.", "These states are calculated without spin–orbit coupling, which would split Gd 4f.", "The remaining notes are on the crystal's structure and ground state.", "r²SCAN can choose the wrong magnetic order in a metal."], "structure": {"cell": {"a": 8.617}, "sites": [["Gd", "8c", 0.25, 0.25, 0.25], ["Pd", "2a", 0, 0, 0], ["Ga", "12d", 0.25, 0, 0.5], ["Ga", "12e", 0.2977, 0, 0]], "relaxed_in": "r²SCAN", "starting_structure": "a calculated one from the Materials Project"}, "values": {"filled_shells": {"Gd 5d": {"electrons_per_atom": 2.4, "centre_eV": -2.71, "lower_mark_eV": -7.0, "upper_mark_eV": -0.6}, "Gd 4f": {"electrons_per_atom": 7.0, "centre_eV": -5.23, "lower_mark_eV": -5.3, "upper_mark_eV": -5.2}, "Pd 4d": {"electrons_per_atom": 9.2, "centre_eV": -3.79, "lower_mark_eV": -5.2, "upper_mark_eV": -2.4}, "Ga 4s": {"electrons_per_atom": 1.1, "centre_eV": -6.3, "lower_mark_eV": -9.6, "upper_mark_eV": -2.3}, "Ga 4p": {"electrons_per_atom": 2.0, "centre_eV": -3.29, "lower_mark_eV": -8.0, "upper_mark_eV": -0.8}}, "states_at_the_fermi_level_per_eV_per_atom": 0.19, "mean_states_per_eV_per_atom_in_ranges_from_the_fermi_level": {"−1.5 to 0 eV": 0.44, "−0.3 to 0 eV": 0.27, "0 to 0.3 eV": 0.26, "0 to 1.5 eV": 0.41}, "shares_at_the_fermi_level_percent": {"Ga 4p": 45, "Gd 5d": 28, "Ga 4s": 16, "Gd 4f": 4, "Pd 4d": 2, "the rest": 4}, "states_at_the_fermi_level_per_eV_per_atom_of_its_element": {"Gd 5d": 0.23, "Gd 4f": 0.037, "Pd 4d": 0.082, "Ga 4s": 0.044, "Ga 4p": 0.13}}, "ground_state": {"method": "r²SCAN", "program": "our DFT code", "energy_above_hull_meV_per_atom": 0, "magnetic_order": "antiferromagnetic"}, "notes_on_the_results": {"notes": ["Within 1.5 eV of the Fermi level the density of states, per eV and atom and averaged over about 0.1 eV, is highest (1.05) at the upper end of that range. Within 1.5 eV of the Fermi level it is lowest (0.18) at +0.05 eV."]}, "run_times": {"this_property": ["Our DFT code, r²SCAN single point with density of states (17 atoms, 6×6×6 k-mesh, 11×11×11 k-mesh for the density of states, spin-polarised): 2.9 min on 16 vCPUs (Intel Xeon)."]}}